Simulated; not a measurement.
{"formula": "NaGaCl4", "space_group": "P2_12_12_1", "property": "lattice thermal conductivity", "of": {"temperature_K": 600}, "method": {"name": "the phonons' Boltzmann equation with three-phonon, four-phonon and isotope scattering, and wave-like tunnelling between branches, on forces from r²SCAN+rVV10", "program": "The DFT code, phono3py 4.13 and FourPhonon 1.3, with our own scripts for the force constants", "known_error": "In our tests near 300 K, some in PBEsol, crystals that were too anharmonic for this method or had imaginary modes came out at 0.3 to 4 times the measured value."}, "notes": ["The crystal is taken as perfectly ordered, and any mixing of its elements on one kind of site, as in a solid solution, would usually lower the conductivity, and greatly if their masses differ widely.", "An element's sites are numbered in the order in which the structure lists them.", "Wavevectors q are in the reciprocal axes of the conventional cell.", "The remaining notes are on the crystal's structure and ground state.", "The gap of a halide in r²SCAN+rVV10 is typically 25 to 35% too narrow, by our tests."], "caution": "Some of these results are doubtful; see the notes after them.", "structure": {"cell": {"a": 6.125, "b": 9.675, "c": 10.06}, "sites": [["Na", "4a", 0.0594, 0.0373, 0.3684], ["Ga", "4a", 0.0339, 0.7369, 0.7128], ["Cl", "4a", 0.1371, 0.5586, 0.5966], ["Cl", "4a", 0.1722, 0.7293, 0.913], ["Cl", "4a", 0.1751, 0.9246, 0.6245], ["Cl", "4a", 0.1769, 0.7568, 0.2844]], "relaxed_in": "r²SCAN+rVV10", "starting_structure": "a calculated one from the Materials Project"}, "values": {"conductivity_W_per_m_K": null}, "ground_state": {"method": "r²SCAN+rVV10", "program": "dft", "energy_above_hull_meV_per_atom": 0, "magnetic_order": "none"}, "notes_on_the_results": {"notes": ["The conductivity isn't settled, since in displacements as large as thermal motion's at 600 K the cubic forces are 31.7% of the harmonic ones, and we trust force constants of the lattice at rest only up to 30%. The fitted force constants give no imaginary phonon.", "Its phonons' widths are on average 24.9% of their frequencies, counting none as over 100%, where we trust this perturbation theory only up to 8%. Without four-phonon scattering, whose calculated rates are unsure once they are so high, the mean width would be 13.0%. The solution itself came to 0.35 W/(m K), as a mean over directions. That and the figures below may be far off, and count as no values. In our tests, crystals that were too anharmonic mostly came out at 0.4 to 0.9 times their measured conductivities, but CuI at 4 times. The force constants were fitted to the forces in 70 randomly displaced supercells, with Born charges found by perturbation theory with r²SCAN.", "By direction, the solution came to 0.36 W/(m K) along a, 0.39 along b and 0.30 along c.", "The heat capacity is 1.64 MJ/(m³ K). In displacements as large as classical thermal motion's, the cubic forces are 32% of the harmonic ones. The strongest bonds set that figure, which says little of a loosely held atom. Over all the modes, most of which carry little heat, the phonons' widths are on average 24.9% of their frequencies, and would be 13.0% without four-phonon scattering. Four-phonon collisions make 34% of the scattering of those that carry the heat.", "Half of the heat is carried by phonons below 27 cm⁻¹, and nine tenths below 81, in a spectrum that reaches 398 and whose widest gap runs from 208 to 336. Half is carried by free paths of over 1.9 nm, in modes that hold 0.68% of the heat capacity. Half is carried by phonons that are faster than 1.6 km/s, and half by those that live longer than 1.2 ps. These medians follow whichever modes still carry the heat, so more scattering can raise them.", "By frequency, in steps of 20 cm⁻¹ from zero, the shares of the heat are 26, 45, 14, 5, 2, 1, 1 and 2%, with 4% above 160. By branch, counted from the lowest at each wavevector, the first 6 carry 21, 26, 22, 5, 5 and 2%, and the other 66 together 19%.", "These are the 8 modes with the largest shares of the heat on this mesh of 225 wavevectors, each with its number of equivalent wavevectors, its frequency, speed and lifetime, and their joint share: branch 3 at q = (1/9, 0, 0), ×2, 21 cm⁻¹, 3.3 km/s, 4.0 ps, 5.3%; branch 3 at q = (0, 1/5, 0), ×2, 23 cm⁻¹, 3.2 km/s, 3.3 ps, 4.8%; branch 2 at q = (1/9, 1/5, 0), ×4, 18 cm⁻¹, 1.9 km/s, 3.9 ps, 3.0%; branch 2 at q = (1/9, 1/5, 1/5), ×8, 21 cm⁻¹, 1.7 km/s, 2.4 ps, 2.8%; branch 3 at q = (0, 0, 1/5), ×2, 20 cm⁻¹, 2.8 km/s, 2.4 ps, 2.5%; branch 2 at q = (0, 0, 1/5), ×2, 12 cm⁻¹, 1.9 km/s, 5.4 ps, 2.5%; branch 3 at q = (1/9, 1/5, 0), ×4, 29 cm⁻¹, 2.9 km/s, 1.2 ps, 2.4%; branch 1 at q = (1/9, 0, 0), ×2, 11 cm⁻¹, 1.8 km/s, 5.7 ps, 2.2%. The modes nearest Γ also stand for the longer waves that the mesh misses, so their shares, and those of the lowest frequencies, depend on the mesh. The four-phonon rates are sampled at random, so the lifetime and share of a mode that is scattered mostly that way can be far off.", "It would be 14% higher without four-phonon scattering, the same with one isotope of each element, and the same by relaxation times. Tunnelling between modes gives 76% of it, or 0.27 W/(m K), which is left out of the shares of the heat above. Our own correction for the longest sound waves, which phono3py's mesh samples poorly, gives 4% of the conductivity. In grains of 100 nm, whose walls scatter every phonon, it is 0.35 W/(m K), or 100% as much. That includes 0.27 W/(m K) of tunnelling, which was calculated again with the walls' scattering added to the modes' widths. Of the heat in those grains, tunnelling aside, half is carried below 28 cm⁻¹ and nine tenths below 83, and the lowest three branches carry 68%. With tunnelling, the conductivity within such a grain is 0.36 W/(m K) along a, 0.38 along b and 0.30 along c. Tunnelling isn't calculated again for the mean values without four-phonon scattering and with one isotope of each element, but is held at 0.27 W/(m K).", "By the fitted force constants, the lowest optical mode at Γ is 33 cm⁻¹, with 55% of its kinetic energy on Cl (19% on Cl2 and 15% on Cl3), 26% on Ga and 19% on Na; and the lowest mode of the waves that double the cell, at q = (0, 0, 1/2), is 23 cm⁻¹, moving the atoms mostly along b, with 59% of its kinetic energy on Cl (16% on Cl2 and 15% on Cl3), 29% on Ga and 12% on Na. Under 40 cm⁻¹ the fit can be off by tens of cm⁻¹, and can hide a weak instability. A mode can be low because its atoms are heavy, so these shares needn't show which atom is held most loosely.", "At 600 K its phonons are strongly damped. Heat then also shifts their frequencies, which is left out, and can change the value by a third or more.", "A separate calculation of its harmonic spectrum, by frozen waves, found no imaginary mode at its own wavevectors."]}, "run_times": {"this_property": ["Drawing of randomly displaced supercells: 2 s on 4 vCPUs (AMD EPYC).", "r²SCAN+rVV10 single point, 74 runs: from 6 s (72 atoms, 4 k-points) to 35 s (120 atoms, 4 k-points) on 16 vCPUs (AMD EPYC), summing to 20 min.", "r²SCAN DFPT permittivity and Born charges with their ground state (24 atoms, 16 k-points, further k-points of its own for the field's response): 18 s on 16 vCPUs (AMD EPYC).", "phono3py and FourPhonon, phonon Boltzmann transport with three-phonon scattering and randomly sampled four-phonon processes, after a fit of force constants to given forces (24 atoms, 225 three-phonon q-points): 5.8 min on 16 vCPUs (AMD EPYC).", "Together these used 6.9 vCPU-hours."]}}